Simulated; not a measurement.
{"formula": "Ho7FeI12", "space_group": "R-3", "property": "a calculation that gave no result", "of": {"calculation": "a fit to the energies of spin orders", "settings": {"transition": "Curie"}}, "method": {"name": "a fit to the energies of spin orders, for the crystal as relaxed in r²SCAN+rVV10", "program": "Our DFT code for the ground state"}, "notes": ["The remaining notes are on the crystal's structure and ground state.", "Ho is calculated as trivalent, with its 4f electrons held in the core, so their moment and levels are left out. Its PAW file is pslibrary's, regenerated with an added f projector that was set by agreement with VASP.", "The ground state leaves out spin–orbit coupling, which may narrow or close its gap.", "Without a U, the gap in r²SCAN+rVV10 of a compound with moments on an open d shell can be several times too narrow.", "r²SCAN+rVV10 can choose the wrong magnetic order, or give one to a crystal that really has none."], "caution": "The crystal's structure or ground state is in some doubt; see the notes after the results.", "structure": {"cell": {"a": 15.264, "c": 10.596}, "sites": [["Ho", "3a", 0, 0, 0], ["Ho", "18f", 0.0432, 0.1559, 0.3645], ["Fe", "3b", 0, 0, 0.5], ["I", "18f", 0.0168, 0.587, 0.1609], ["I", "18f", 0.0508, 0.1809, 0.8379]], "relaxed_in": "r²SCAN+rVV10", "starting_structure": "a measured one from the Crystallography Open Database"}, "ground_state": {"method": "r²SCAN+rVV10", "program": "our DFT code", "energy_above_hull_meV_per_atom": 0, "magnetic_order_without_4f_moments": "ferrimagnetic", "kind_of_order_is_decided_in_this_method": false}, "notes_on_the_results": {"notes": ["The calculation in r²SCAN+rVV10 gave no ordering temperature. The couplings were to be fitted to the energies of collinear orders. 6 runs were made, in cells of up to 40 atoms, of which 6 are left out, for moments that changed their sizes or directions. The order's distortion, which is averaged out of the structure, is left out of these runs too. It lowers the calculated order, so the model can understate that order's stability and its ordering temperature. That leaves too few to fix the couplings, so there are no values. Spins that turn over or change size with their order don't follow a Heisenberg model.", "The remaining notes are on the crystal's structure and ground state.", "The magnetic order is undecided, since an order that lay near or below parallel spins in rougher runs has no final run on this structure.", "A distortion to a lower symmetry strains the crystal by up to 0.4% and shifts atoms by up to 0.07 Å, which is averaged out in the structure that is given."]}, "run_times": {"this_calculation": ["Our DFT code, r²SCAN+rVV10 single point, 6 runs (40 atoms, spin-polarised): from 37 s (3×3×3 k-mesh) to 2.9 min (18 k-points) on 16 vCPUs (AMD EPYC), summing to 9.0 min."]}}